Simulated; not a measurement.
{"formula": "BaSr2Bi2", "space_group": "P-3m1", "property": "Seebeck coefficient against doping and temperature", "of": {"carriers": "electrons"}, "method": {"name": "Boltzmann equation at a constant relaxation time, on r²SCAN's bands with spin–orbit coupling and without rVV10", "program": "The DFT code and BoltzTraP2 26.3.1", "known_error": "In our only tests with gaps over 1 eV in r²SCAN, on three oxides and TiCoSb, whose gaps reach 2.2 eV, it fell short of all 14 measured coefficients, typically by a third. Our checks add no k-points between the lines that a note describes, so a value can occasionally be off by several times what they show, above all where many bands cross near an edge, as in a supercell."}, "notes": ["Each mass is that of one parabolic band with as many electrons and the same conductivity or Seebeck coefficient. Those are of the electrons alone, and count the undoped crystal's own among them.", "The values without an axis are for grains of all orientations side by side.", "While one sign of carrier conducts, the coefficient depends on how the relaxation time changes with energy, and not on its length. The second set of values has scattering in proportion to the density of states, which in doped crystals missed measurements by more, nearly always falling short, and sometimes had the wrong sign.", "The highest power factor is sought among the dopings of 10¹⁷ to 10²¹ per cm³ that give the coefficient the carriers' own sign, and leave the Fermi level within 0.5 eV of the gap.", "Doping only moves the Fermi level in the static crystal's bands, which is crude at 10²¹ per cm³. Phonon drag and polarons are left out, and whether the crystal can be so doped or so heated isn't calculated.", "The remaining notes are on the crystal's structure and ground state.", "Without spin–orbit coupling, the gap in r²SCAN+rVV10 of a compound of Pb, Bi or Po can be far wider than the real one, as it is in PbTe and Bi₂Te₃.", "With spin–orbit coupling a gap in r²SCAN+rVV10 is usually too narrow, so it needn't be nearer the real one than the gap without."], "caution": "Some of these results are doubtful; see the notes after them.", "structure": {"cell": {"a": 5.523, "c": 8.289}, "sites": [["Ba", "1a", 0, 0, 0], ["Sr", "2d", "1/3", "2/3", 0.3486], ["Bi", "2d", "1/3", "2/3", 0.768]], "relaxed_in": "r²SCAN+rVV10", "starting_structure": "a calculated one from the Alexandria database"}, "values": {"net_doping_per_cm3": [1e+18, 1e+19, 1e+20, 1e+21], "seebeck_coefficient_microvolt_per_K": {"300 K": [-537, -340, -159, -56], "600 K": [-638, -441, -250, -98], "900 K": [-627, -497, -303, -127]}, "seebeck_coefficient_with_scattering_by_density_of_states_microvolt_per_K": {"300 K": [-481, -286, -109, -18], "600 K": [-570, -372, -182, -50], "900 K": [-551, -429, -236, -80]}, "seebeck_coefficient_by_axis_microvolt_per_K": {"a": {"300 K": [-534, -337, -156, -48], "600 K": [-630, -432, -241, -89], "900 K": [-632, -487, -293, -119]}, "c": {"300 K": [-543, -347, -167, -67], "600 K": [-655, -457, -266, -112], "900 K": [-618, -514, -320, -139]}}, "conductivity_over_relaxation_time_1e18_per_ohm_m_s": {"300 K": [0.044, 0.44, 4.2, 31], "600 K": [0.038, 0.38, 3.7, 29], "900 K": [0.037, 0.33, 3.2, 27]}, "conductivity_over_relaxation_time_by_axis_1e18_per_ohm_m_s": {"a": {"300 K": [0.046, 0.46, 4.4, 28], "600 K": [0.038, 0.38, 3.6, 26], "900 K": [0.035, 0.31, 3.0, 24]}, "c": {"300 K": [0.041, 0.41, 4.0, 36], "600 K": [0.039, 0.39, 3.8, 35], "900 K": [0.042, 0.36, 3.6, 33]}}, "undoped_seebeck_coefficient_microvolt_per_K": {"600 K": -266, "900 K": -299}, "undoped_seebeck_coefficient_with_scattering_by_density_of_states_microvolt_per_K": {"600 K": -47, "900 K": -203}, "undoped_seebeck_coefficient_by_axis_microvolt_per_K": {"a": {"600 K": -563, "900 K": -384}, "c": {"600 K": 77, "900 K": -184}}, "undoped_conductivity_over_relaxation_time_1e18_per_ohm_m_s": {"600 K": 0.00027, "900 K": 0.016}, "undoped_conductivity_over_relaxation_time_by_axis_1e18_per_ohm_m_s": {"a": {"600 K": 0.00022, "900 K": 0.013}, "c": {"600 K": 0.00037, "900 K": 0.02}}, "undoped_carriers_of_each_sign_per_cm3": {"600 K": 4300000000000000.0, "900 K": 3.3e+17}, "fermi_level_above_the_conduction_band_bottom_eV": {"300 K": [-0.1, -0.03, 0.04, 0.2], "600 K": [-0.25, -0.13, 0.0, 0.19], "900 K": [-0.43, -0.26, -0.07, 0.16]}, "conductivity_mass_in_electron_masses": {"300 K": [0.64, 0.64, 0.66, 0.91], "600 K": [0.74, 0.74, 0.76, 0.97], "900 K": [0.86, 0.86, 0.88, 1.1]}, "seebeck_mass_in_electron_masses": {"300 K": [1.4, 1.4, 1.4, 1.9], "600 K": [1.5, 1.5, 1.6, 1.8], "900 K": [1.6, 1.6, 1.6, 1.6]}, "highest_power_factor_over_relaxation_time_1e10_W_per_m_K2_s": {"300 K": 11, "600 K": 30, "900 K": 46}, "doping_at_that_power_factor_per_cm3": {"300 K": 2e+20, "600 K": 5e+20, "900 K": 6e+20}, "seebeck_coefficient_at_that_power_factor_microvolt_per_K": {"300 K": -129, "600 K": -137, "900 K": -162}, "gap_of_these_bands_eV": 1.06}, "ground_state": {"method": "r²SCAN+rVV10", "program": "dft", "energy_above_hull_meV_per_atom": 6, "magnetic_order": "none"}, "notes_on_the_results": {"notes": ["The undoped crystal's own electrons and holes change the coefficient by 10 μV/K or more up to 10¹⁸ per cm³ at 900 K, and the second set's often at heavier doping and lower temperature too. Those values hang on the gap, and on giving electrons and holes the same relaxation time. r²SCAN usually makes a gap too narrow. HSE06 gives these bands a gap of 1.01 eV.", "The bands have a gap of 1.06 eV, against a gap of 1.36 eV without spin–orbit coupling.", "Within 0.3 eV of their bottom, the conduction bands have minima at M (3 valleys) and at Γ (one valley, 0.04 eV higher). Valleys with a barrier of under 15 meV between them count as one. Where two bands cross, the interpolation can make the crossing look like a valley.", "The sums count the calculated bands' states within 1.2 eV of the band edges, with BoltzTraP2's limit on the Fermi function's argument (fd._FD_XMAX) set to 60. For the second set, our script finds the mean squared velocity at each energy in bins of 0.005 meV, on up to eight randomly shifted k-meshes.", "BoltzTraP2 interpolated the bands from 394 k-points that symmetry leaves distinct, and misses further points near the edges by about 1 meV. The crystal's lattice planes lie up to 8.3 Å apart, so each k-point near a band edge was put on a line of 20 across the zone, at right angles to those planes. As a check, the sums were repeated with lines of half as many, and with a Fourier series that is smoother from one line to the next, each time with other random shifts. That changes the given tables of Seebeck coefficients and conductivities by 4% or less, with a coefficient's size taken as at least 86 μV/K and at most 500.", "The undoped values hang on the gap, and the coefficient above all on the assumption that electrons and holes have the same relaxation time. At 600 K they hold only for a perfect crystal, since a real one's defects can outnumber so few carriers. At 300 K so few carriers cross the gap that they aren't given."]}, "run_times": {"this_property": ["r²SCAN single point, 2 runs (5 atoms): 6 s (48 k-points) and 8 s (240 k-points) on 4 vCPUs (AMD EPYC).", "r²SCAN single point with band energies, 2 runs (5 atoms, 48 k-points): 5 s (bands at 9 k-points) and 8 s (bands at 38 k-points) on 4 vCPUs (AMD EPYC).", "r²SCAN+SOC single point with band energies, 2 runs (5 atoms, 48 k-points): 7 s (bands at 31 k-points) and 16 s (bands at 86 k-points) on 16 vCPUs.", "r²SCAN+SOC single point with band energies (5 atoms, 48 k-points, bands at 12 k-points): 14 s on 4 vCPUs (AMD EPYC).", "r²SCAN+SOC single point with band energies, 2 runs (5 atoms, 48 k-points): 67 s (bands at 153 k-points) and 1.9 min (bands at 154 k-points) on 4 vCPUs (Intel Xeon).", "BoltzTraP2, band interpolation and Boltzmann transport, 3 runs (5 atoms, 7 bands): from 14 s (244 irreducible k-points) to 15 s (394 irreducible k-points) on 4 vCPUs (AMD EPYC), summing to 44 s.", "BoltzTraP2, band interpolation and search for valleys (5 atoms, 7 bands, 93 irreducible k-points): 2 s on 4 vCPUs (Intel Xeon).", "Together these used 24 vCPU-minutes."]}}